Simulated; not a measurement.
{"formula": "MnPt3Se8", "space_group": "R-3m", "property": "altermagnetism and spin splitting", "method": {"name": "r²SCAN+rVV10", "program": "dft", "known_error": "Its classing of a given order agreed with a second analysis for all 137 antiferromagnets in our tests, so it is as sure as the calculated order and structure."}, "notes": ["These values belong to the calculated collinear order, which may well not be the real one, and another order would have others.", "The values leave out spin–orbit coupling.", "The remaining notes are on the crystal's structure and ground state.", "r²SCAN+rVV10 can choose the wrong magnetic order, or give one to a crystal that really has none."], "caution": "The crystal's structure or ground state is in some doubt; see the notes after the results.", "values": {"is_altermagnet": false, "largest_spin_moment_within_a_sphere_μB": 3.27}, "structure": {"cell": {"a": 7.307, "c": 17.502}, "sites": [["Mn", "3a", 0, 0, 0], ["Pt", "9e", 0.5, 0, 0], ["Se", "6c", 0, 0, 0.2569], ["Se", "18h", 0.1659, 0.8341, 0.0774]], "relaxed_in": "r²SCAN+rVV10", "starting_structure": "a calculated one from the Alexandria database"}, "ground_state": {"method": "r²SCAN+rVV10", "program": "dft", "energy_above_hull_meV_per_atom": 28, "magnetic_order": "antiferromagnetic"}, "notes_on_the_results": {"notes": ["In the calculated order, spins are opposed in 2/3 of the Mn–Mn pairs at 7.20 Å and in 2/3 at 7.31 Å. The real crystal's pattern can be another.", "It isn't an altermagnet, since a translation takes one spin's atoms to the other's, which makes the two spins' bands the same at every k-point. None of the orders that were searched is one.", "The remaining notes are on the crystal's structure and ground state.", "Calculated moments can open a gap as narrow as this crystal's in one that is really a metal, as r²SCAN's do in TaSe₂, though a real gap may also be wider."]}}